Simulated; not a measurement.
{"material": "RhGa on β-Ga₂O₃(010)", "family": "contacts to zinc oxide and gallium oxide", "design": {"semiconductor": "beta-Ga2O3", "face": "(010)", "contact": "RhGa"}, "name": "RhGa on β-Ga₂O₃(010)", "semiconductor": "beta-Ga2O3", "semiconductor_face": "(010)", "contact": "RhGa", "contact_structure": "relaxed from COD 1540930", "contact_space_group": "Pm-3m", "spin": "none, so any magnetic order is left out", "terminating_element": null, "segregated_element": null, "method": "Periodic cells of alternating semiconductor and contact, each with two interfaces and its own orientation of the contact, which takes the strain. The learned potential PET-MAD chose each cell's endings and arrangement. The DFT code then relaxed all but the semiconductor's middle in r²SCAN (PAW, 480 eV). A barrier joins r²SCAN's Fermi level to the bulk's HSE06 band edges through the electrostatic potential in that middle. It and the interface energy are means of the cell's two interfaces. The interface energy is against the bulk semiconductor and the strained contact, whose strain energy is the learned potential's, at the chemical potentials given, which are in the middle of any range that is left free, and against the pure element for any added atoms. That with no reservoir has each cell at the potentials that favour it least, of those that the two crystals allow. A relaxation has settled once its forces are under 0.12 eV/Å and the next step promises under 0.03 eV, or once they are under 0.35 eV/Å and two steps have gained under 0.03 eV.", "check_against_measurements": {"summary": "This method failed its comparison with measurements on such contacts. Against published electron barriers of 28 contacts on ZnO and β-Ga₂O₃, it was 0.57 eV off (root mean square), and 0.28 eV too low on average. The difference between two contacts was 0.75 eV off, which is worse than the 0.25 eV of predicting none, as it makes barriers vary with the metal far more than measured ones do. Compounds and interface energies are unchecked. That comparison came before the search was made to favour stoichiometric faces, and a rerun of most of its cases was still worse than predicting none. The calculated gaps of ZnO and β-Ga₂O₃ are only 2.50 and 4.19 eV, against a measured 3.35 (as quoted in Allen's thesis, University of Canterbury, 2008) and 4.88 (as quoted by Mock et al., Physical Review B 96, 245205, 2017), so hole barriers are probably too low. So these values are this method's, and aren't known to be a real contact's.", "properties": {}}, "notes": ["with one cell, the barrier is that of the arrangement found, and another search could give a different one", "every interface is clean and at 0 K; the search lets the outer 3 to 4 Å of each crystal mix, which for a reactive metal can take up most or all of the contact, as that may be only 11 Å thick", "the search is short and can miss the lowest arrangement, and the barriers have no image lowering or band bending", "the k-mesh is shifted to leave out the zone's centre, so states at a band's very edge aren't sampled; a negative barrier means that the Fermi level lies in the band, and its size is rough", "in choosing the cells, any more or less O than a stoichiometric face has was priced at whichever end of the semiconductor's range of chemical potentials favours it least"], "caution": "Some of these results are doubtful; see the notes after them.", "electron_barrier_eV": 0.4, "hole_barrier_eV": 3.79, "hse06_band_gap_eV": 4.19, "interface_energy_J_per_m2": 1.55, "interface_energy_with_no_reservoir_J_per_m2": 2.11, "values_are": "means over the cells", "cells_without_a_result": 0, "barrier_standard_error_eV": 0.29, "barrier_standard_error_is": "from the difference between a cell's two interfaces", "chemical_potentials_against_the_elements_eV": {"Ga": -0.73, "O": -2.99, "Rh": -0.73}, "cells": [{"contact_face": "(100)", "contact_strains_percent": [-0.9, -3.3], "area_angstrom2": 69.1, "formula": "Ga102O95Rh32", "electron_barrier_eV": 0.4, "hole_barrier_eV": 3.79, "interface_energy_J_per_m2": 1.55, "rough_electron_barriers_at_the_semiconductors_upper_and_lower_faces_from_the_field_in_its_middle_eV": [0.11, 0.69], "k_mesh": [6, 2, 1], "largest_force_eV_per_angstrom": 0.099, "relaxation_settled": true, "thickest_mixed_layer_angstrom": 0.0, "contact_atoms": 71, "contact_atoms_over_3.6_angstrom_from_the_semiconductors": 48, "structure_from_the_learned_potential": {"lattice_angstrom": [[5.808, 0.0, 0.0], [2.884, 11.902, 0.0], [1.247, 2.524, 39.138]], "species": ["Ga", "Ga", "Ga", "Ga", "Ga", "Ga", "Ga", "Ga", "Rh", "Rh", "Rh", "Rh", "Rh", "Rh", "Rh", "Rh", "Ga", "Ga", "Ga", "Ga", "Ga", "Ga", "Ga", "Ga", "O", "O", "O", "O", "O", "Ga", "Ga", "Ga", "O", "Ga", "Ga", "Ga", "O", "Ga", "O", "O", "O", "O", "O", "Ga", "O", "O", "O", "Ga", "O", "O", "Ga", "Ga", "Ga", "Ga", "Ga", "Ga", "O", "O", "O", "O", "O", "O", "Ga", "Ga", "Ga", "Ga", "O", "O", "O", "O", "O", "O", "Ga", "Ga", "Ga", "Ga", "O", "O", "O", "O", "O", "O", "Ga", "Ga", "Ga", "Ga", "O", "O", "O", "O", "O", "O", "Ga", "Ga", "Ga", "Ga", "O", "O", "O", "O", "O", "O", "Ga", "Ga", "Ga", "Ga", "O", "O", "O", "O", "O", "O", "Ga", "Ga", "Ga", "Ga", "O", "O", "O", "O", "O", "O", "Ga", "Ga", "Ga", "Ga", "O", "O", "O", "O", "O", "O", "Ga", "Ga", "Ga", "Ga", "O", "O", "O", "O", "O", "O", "O", "O", "Ga", "Ga", "Ga", "Ga", "O", "O", "O", "O", "Ga", "Ga", "O", "O", "O", "O", "Ga", "Ga", "O", "O", "O", "O", "Ga", "Ga", "O", "O", "Ga", "Ga", "O", "O", "Ga", "Ga", "O", "O", "O", "O", "O", "O", "Ga", "Ga", "Ga", "Ga", "Ga", "Ga", "Ga", "Ga", "Ga", "Rh", "Rh", "Rh", "Rh", "Rh", "Rh", "Rh", "Rh", "Ga", "Ga", "Ga", "Ga", "Ga", "Ga", "Ga", "Ga", "Rh", "Rh", "Rh", "Rh", "Rh", "Rh", "Rh", "Rh", "Ga", "Ga", "Ga", "Ga", "Ga", "Ga", "Ga", "Ga", "Rh", "Rh", "Rh", "Rh", "Rh", "Rh", "Rh", "Rh"], "cartesian_positions_angstrom": [[4.545, 6.368, -15.776], [4.533, 9.403, -15.762], [7.446, 9.41, -15.754], [1.643, 6.343, -15.75], [1.638, 0.49, -15.628], [4.554, 3.387, -15.622], [1.636, 3.414, -15.624], [4.56, 0.474, -15.618], [6.002, 7.876, -14.309], [3.101, 7.878, -14.255], [5.966, 4.93, -14.102], [3.126, 4.945, -14.091], [5.968, 10.838, -14.094], [3.08, 10.848, -14.096], [3.094, 1.94, -13.964], [5.986, 1.948, -13.815], [1.67, 3.571, -12.649], [7.456, 9.247, -12.71], [1.631, 6.51, -12.687], [1.646, 0.304, -12.584], [4.57, 9.182, -12.622], [4.508, 0.398, -12.547], [4.566, 6.526, -12.585], [4.511, 3.512, -12.436], [4.664, 7.853, -11.097], [1.681, 3.843, -10.732], [4.34, 0.021, -10.681], [1.467, 0.262, -10.675], [4.538, 3.688, -10.634], [7.31, 10.006, -10.481], [1.426, 5.813, -10.416], [1.284, 2.093, -10.247], [5.772, 9.75, -9.317], [5.255, 7.842, -9.272], [4.32, 10.959, -9.226], [3.409, 4.011, -9.235], [2.856, 5.852, -9.198], [4.316, 1.027, -9.146], [5.871, 6.041, -9.164], [2.755, 9.978, -9.09], [2.806, 2.112, -9.043], [5.873, 1.957, -8.903], [4.4, 11.875, -7.636], [2.774, 6.952, -7.679], [4.365, 7.901, -7.655], [4.279, -0.032, -7.627], [7.065, 8.031, -7.674], [5.88, 4.92, -7.63], [4.281, 4.02, -7.585], [1.59, 3.878, -7.556], [7.385, 9.945, -7.513], [1.371, 1.931, -7.454], [4.365, 10.846, -6.09], [4.342, 1.031, -6.092], [2.989, 4.102, -6.074], [5.686, 7.828, -6.088], [2.77, 9.948, -6.054], [5.938, 1.922, -6.029], [5.921, 9.824, -6.13], [2.788, 2.064, -6.086], [2.83, 6.016, -6.108], [5.851, 5.931, -6.098], [5.802, 4.873, -4.557], [2.89, 7.029, -4.557], [7.328, 10.013, -4.557], [1.364, 1.888, -4.557], [4.192, 3.996, -4.557], [4.5, 7.906, -4.557], [1.58, 3.888, -4.557], [7.111, 8.013, -4.557], [4.309, 0.045, -4.557], [4.382, 11.857, -4.557], [4.339, 10.824, -3.038], [4.352, 1.078, -3.038], [2.982, 4.062, -3.038], [5.709, 7.839, -3.038], [2.729, 9.947, -3.038], [5.962, 1.955, -3.038], [5.926, 9.839, -3.038], [2.766, 2.062, -3.038], [2.847, 5.996, -3.038], [5.844, 5.906, -3.038], [5.802, 4.873, -1.519], [2.89, 7.029, -1.519], [7.328, 10.013, -1.519], [1.364, 1.888, -1.519], [4.192, 3.996, -1.519], [4.5, 7.906, -1.519], [1.58, 3.888, -1.519], [7.111, 8.013, -1.519], [4.309, 0.045, -1.519], [4.382, 11.857, -1.519], [4.339, 10.824, 0.0], [4.352, 1.078, 0.0], [2.982, 4.062, 0.0], [5.709, 7.839, 0.0], [2.729, 9.947, 0.0], [5.962, 1.955, 0.0], [5.926, 9.839, 0.0], [2.766, 2.062, 0.0], [2.847, 5.996, 0.0], [5.844, 5.906, 0.0], [5.802, 4.873, 1.519], [2.89, 7.029, 1.519], [7.328, 10.013, 1.519], [1.364, 1.888, 1.519], [4.192, 3.996, 1.519], [4.5, 7.906, 1.519], [1.58, 3.888, 1.519], [7.111, 8.013, 1.519], [4.309, 0.045, 1.519], [4.382, 11.857, 1.519], [4.339, 10.824, 3.038], [4.352, 1.078, 3.038], [2.982, 4.062, 3.038], [5.709, 7.839, 3.038], [2.729, 9.947, 3.038], [5.962, 1.955, 3.038], [5.926, 9.839, 3.038], [2.766, 2.062, 3.038], [2.847, 5.996, 3.038], [5.844, 5.906, 3.038], [5.802, 4.873, 4.557], [2.89, 7.029, 4.557], [7.328, 10.013, 4.557], [1.364, 1.888, 4.557], [4.192, 3.996, 4.557], [4.5, 7.906, 4.557], [1.58, 3.888, 4.557], [7.111, 8.013, 4.557], [4.309, 0.045, 4.557], [4.382, 11.857, 4.557], [4.346, 10.842, 6.094], [4.346, 1.058, 6.097], [2.981, 4.047, 6.017], [5.711, 7.854, 6.015], [2.733, 9.958, 6.113], [5.956, 1.947, 6.111], [5.929, 9.846, 6.128], [2.762, 2.054, 6.128], [2.824, 5.98, 6.085], [5.873, 5.921, 6.084], [4.465, 7.931, 7.534], [4.226, 3.972, 7.54], [1.331, 1.855, 7.618], [7.36, 10.05, 7.621], [2.874, 7.013, 7.584], [5.817, 4.889, 7.585], [1.566, 3.859, 7.63], [7.126, 8.044, 7.63], [4.393, 11.853, 7.662], [4.307, 0.053, 7.67], [5.686, 7.886, 8.961], [3.006, 4.018, 8.968], [5.887, 5.957, 9.111], [2.812, 5.949, 9.113], [5.925, 1.919, 9.184], [2.772, 9.986, 9.183], [4.387, 10.862, 9.206], [4.311, 1.04, 9.218], [5.948, 9.832, 9.222], [2.75, 2.071, 9.23], [4.435, 7.884, 10.48], [4.26, 4.025, 10.488], [5.818, 4.954, 10.641], [2.877, 6.954, 10.64], [1.508, 3.872, 10.672], [7.194, 8.043, 10.673], [1.214, 1.894, 10.734], [7.5, 10.012, 10.742], [4.37, 11.904, 10.764], [4.331, -0.0, 10.781], [3.009, 4.09, 11.82], [5.686, 7.82, 11.809], [5.804, 6.018, 12.169], [2.892, 5.896, 12.171], [2.886, 9.923, 12.304], [5.821, 1.988, 12.294], [2.883, 2.32, 12.342], [5.811, 9.572, 12.36], [4.44, 11.008, 12.407], [4.269, 0.908, 12.423], [2.806, 9.241, 14.138], [5.893, 2.679, 14.124], [2.884, 6.028, 14.091], [5.812, 5.893, 14.092], [5.848, 9.116, 14.29], [2.838, 2.786, 14.275], [5.771, 11.893, 14.327], [4.354, 4.418, 15.398], [4.341, 7.479, 15.424], [1.435, 4.456, 15.498], [7.26, 7.449, 15.513], [4.379, 1.486, 15.736], [4.313, 10.399, 15.786], [7.229, 10.397, 15.882], [1.459, 1.501, 15.875], [2.911, 5.944, 17.114], [5.779, 5.952, 17.114], [-0.003, 0.004, 17.292], [2.928, 2.999, 17.234], [5.768, 8.894, 17.258], [5.782, 3.017, 17.232], [2.899, 8.876, 17.257], [2.903, 0.004, 17.337], [1.445, 4.481, 18.71], [4.346, 4.486, 18.732], [4.341, 7.396, 18.745], [4.333, 10.395, 18.863], [1.447, 1.51, 18.869], [7.241, 7.403, 18.737], [7.24, 10.408, 18.862], [4.352, 1.519, 18.86], [5.802, 3.035, 20.35], [2.896, 3.034, 20.35], [2.889, 5.918, 20.327], [2.884, 8.87, 20.328], [-0.003, 0.02, 20.357], [5.798, 5.916, 20.329], [5.791, 8.874, 20.331], [2.902, 0.016, 20.366], [1.442, 4.467, 21.953], [4.345, 4.466, 21.96], [4.341, 7.395, 21.882], [4.33, 10.401, 21.858], [1.447, 1.53, 21.896], [7.244, 7.389, 21.871], [7.244, 10.398, 21.841], [4.351, 1.526, 21.904]]}, "structure_relaxed_in_r2scan": {"lattice_angstrom": [[5.808, 0.0, 0.0], [2.884, 11.902, 0.0], [1.354, 2.32, 39.03]], "species": ["Ga", "Ga", "Ga", "Ga", "Ga", "Ga", "Ga", "Ga", "Rh", "Rh", "Rh", "Rh", "Rh", "Rh", "Rh", "Rh", "Ga", "Ga", "Ga", "Ga", "Ga", "Ga", "Ga", "Ga", "O", "O", "O", "O", "O", "Ga", "Ga", "Ga", "O", "Ga", "Ga", "Ga", "O", "Ga", "O", "O", "O", "O", "O", "Ga", "O", "O", "O", "Ga", "O", "O", "Ga", "Ga", "Ga", "Ga", "Ga", "Ga", "O", "O", "O", "O", "O", "O", "Ga", "Ga", "Ga", "Ga", "O", "O", "O", "O", "O", "O", "Ga", "Ga", "Ga", "Ga", "O", "O", "O", "O", "O", "O", "Ga", "Ga", "Ga", "Ga", "O", "O", "O", "O", "O", "O", "Ga", "Ga", "Ga", "Ga", "O", "O", "O", "O", "O", "O", "Ga", "Ga", "Ga", "Ga", "O", "O", "O", "O", "O", "O", "Ga", "Ga", "Ga", "Ga", "O", "O", "O", "O", "O", "O", "Ga", "Ga", "Ga", "Ga", "O", "O", "O", "O", "O", "O", "Ga", "Ga", "Ga", "Ga", "O", "O", "O", "O", "O", "O", "O", "O", "Ga", "Ga", "Ga", "Ga", "O", "O", "O", "O", "Ga", "Ga", "O", "O", "O", "O", "Ga", "Ga", "O", "O", "O", "O", "Ga", "Ga", "O", "O", "Ga", "Ga", "O", "O", "Ga", "Ga", "O", "O", "O", "O", "O", "O", "Ga", "Ga", "Ga", "Ga", "Ga", "Ga", "Ga", "Ga", "Ga", "Rh", "Rh", "Rh", "Rh", "Rh", "Rh", "Rh", "Rh", "Ga", "Ga", "Ga", "Ga", "Ga", "Ga", "Ga", "Ga", "Rh", "Rh", "Rh", "Rh", "Rh", "Rh", "Rh", "Rh", "Ga", "Ga", "Ga", "Ga", "Ga", "Ga", "Ga", "Ga", "Rh", "Rh", "Rh", "Rh", "Rh", "Rh", "Rh", "Rh"], "cartesian_positions_angstrom": [[4.526, 6.626, -15.683], [4.493, 9.661, -15.699], [7.41, 9.657, -15.698], [1.605, 6.621, -15.646], [1.571, 0.786, -15.556], [4.571, 3.555, -15.512], [1.579, 3.573, -15.513], [4.547, 0.76, -15.572], [5.95, 8.145, -14.194], [3.079, 8.152, -14.148], [5.963, 5.164, -14.036], [3.105, 5.215, -14.047], [5.922, 11.102, -14.136], [3.028, 11.124, -14.15], [3.096, 2.174, -13.876], [5.996, 2.18, -13.161], [1.757, 3.883, -12.528], [7.4, 9.541, -12.706], [1.607, 6.776, -12.613], [1.632, 0.425, -12.429], [4.49, 9.523, -12.43], [4.433, 0.493, -12.428], [4.545, 6.784, -12.575], [4.403, 3.885, -12.421], [4.581, 7.957, -11.024], [1.661, 4.087, -10.566], [4.236, -0.01, -10.597], [1.49, -0.915, -11.067], [4.502, 3.831, -10.541], [7.28, 9.988, -10.408], [1.532, 6.038, -10.349], [0.261, 2.721, -10.682], [5.854, 9.638, -9.127], [5.153, 7.812, -9.237], [4.317, 10.766, -9.235], [3.165, 3.954, -9.149], [2.935, 5.937, -9.128], [4.263, 0.993, -9.063], [5.921, 6.111, -9.138], [2.724, 9.85, -9.024], [2.807, 2.07, -9.014], [5.907, 1.836, -9.089], [4.407, 11.808, -7.722], [2.786, 6.941, -7.58], [4.368, 7.889, -7.57], [4.297, -0.061, -7.57], [7.111, 8.002, -7.464], [5.848, 4.937, -7.66], [4.263, 4.027, -7.59], [1.583, 3.899, -7.624], [7.354, 9.908, -7.48], [1.419, 1.887, -7.65], [4.357, 10.864, -6.114], [4.376, 1.051, -6.087], [2.999, 4.044, -6.089], [5.702, 7.82, -6.082], [2.768, 9.964, -6.024], [6.01, 1.881, -6.122], [5.912, 9.836, -6.067], [2.795, 2.051, -6.09], [2.838, 5.951, -6.046], [5.832, 5.903, -6.088], [5.802, 4.873, -4.557], [2.89, 7.029, -4.557], [7.328, 10.013, -4.557], [1.364, 1.888, -4.557], [4.192, 3.996, -4.557], [4.5, 7.906, -4.557], [1.58, 3.888, -4.557], [7.111, 8.013, -4.557], [4.309, 0.045, -4.557], [4.382, 11.857, -4.557], [4.339, 10.824, -3.038], [4.352, 1.078, -3.038], [2.982, 4.062, -3.038], [5.709, 7.839, -3.038], [2.729, 9.947, -3.038], [5.962, 1.955, -3.038], [5.926, 9.839, -3.038], [2.766, 2.062, -3.038], [2.847, 5.996, -3.038], [5.844, 5.906, -3.038], [5.802, 4.873, -1.519], [2.89, 7.029, -1.519], [7.328, 10.013, -1.519], [1.364, 1.888, -1.519], [4.192, 3.996, -1.519], [4.5, 7.906, -1.519], [1.58, 3.888, -1.519], [7.111, 8.013, -1.519], [4.309, 0.045, -1.519], [4.382, 11.857, -1.519], [4.339, 10.824, 0.0], [4.352, 1.078, 0.0], [2.982, 4.062, 0.0], [5.709, 7.839, 0.0], [2.729, 9.947, 0.0], [5.962, 1.955, 0.0], [5.926, 9.839, 0.0], [2.766, 2.062, 0.0], [2.847, 5.996, 0.0], [5.844, 5.906, 0.0], [5.802, 4.873, 1.519], [2.89, 7.029, 1.519], [7.328, 10.013, 1.519], [1.364, 1.888, 1.519], [4.192, 3.996, 1.519], [4.5, 7.906, 1.519], [1.58, 3.888, 1.519], [7.111, 8.013, 1.519], [4.309, 0.045, 1.519], [4.382, 11.857, 1.519], [4.339, 10.824, 3.038], [4.352, 1.078, 3.038], [2.982, 4.062, 3.038], [5.709, 7.839, 3.038], [2.729, 9.947, 3.038], [5.962, 1.955, 3.038], [5.926, 9.839, 3.038], [2.766, 2.062, 3.038], [2.847, 5.996, 3.038], [5.844, 5.906, 3.038], [5.802, 4.873, 4.557], [2.89, 7.029, 4.557], [7.328, 10.013, 4.557], [1.364, 1.888, 4.557], [4.192, 3.996, 4.557], [4.5, 7.906, 4.557], [1.58, 3.888, 4.557], [7.111, 8.013, 4.557], [4.309, 0.045, 4.557], [4.382, 11.857, 4.557], [4.327, 10.828, 6.092], [4.331, 1.059, 6.092], [2.968, 4.054, 6.019], [5.701, 7.862, 6.08], [2.71, 9.959, 6.104], [5.948, 1.929, 6.077], [5.912, 9.842, 6.091], [2.749, 2.051, 6.077], [2.839, 5.993, 6.079], [5.855, 5.928, 6.062], [4.49, 7.898, 7.612], [4.223, 3.98, 7.489], [1.315, 1.848, 7.6], [7.317, 10.019, 7.646], [2.877, 7.03, 7.599], [5.807, 4.904, 7.573], [1.552, 3.863, 7.562], [7.11, 8.033, 7.617], [4.35, 11.839, 7.635], [4.256, 0.032, 7.621], [5.696, 7.884, 9.144], [2.998, 3.994, 8.91], [5.84, 5.936, 9.09], [2.797, 5.912, 9.083], [5.852, 1.906, 9.102], [2.691, 10.005, 9.204], [4.31, 10.852, 9.2], [4.244, 1.0, 9.184], [5.877, 9.853, 9.176], [2.708, 2.057, 9.108], [4.346, 7.825, 10.586], [4.252, 3.95, 10.404], [5.781, 4.94, 10.615], [2.739, 6.95, 10.611], [1.457, 3.799, 10.587], [7.09, 8.019, 10.596], [1.066, 1.89, 10.672], [7.371, 9.957, 10.801], [4.386, 11.962, 10.708], [4.303, 0.024, 10.752], [2.966, 4.044, 11.694], [5.123, 7.78, 12.261], [5.827, 5.951, 12.115], [2.835, 5.805, 12.105], [2.92, 10.028, 12.26], [5.818, 1.988, 12.294], [2.937, 2.401, 12.435], [5.876, 9.661, 12.173], [4.511, 11.089, 12.365], [4.259, 0.883, 12.417], [2.914, 9.325, 14.062], [5.968, 2.633, 14.152], [2.906, 5.963, 14.02], [5.917, 5.74, 13.988], [6.063, 9.288, 14.158], [2.959, 2.854, 14.325], [5.81, 11.965, 14.325], [4.423, 4.507, 15.515], [4.494, 7.57, 14.786], [1.507, 4.468, 15.499], [7.362, 7.46, 15.47], [4.454, 1.539, 15.79], [4.424, 10.399, 15.78], [7.331, 10.409, 15.879], [1.553, 1.533, 15.889], [3.017, 6.054, 17.07], [5.832, 6.082, 17.058], [0.092, 0.007, 17.264], [3.003, 3.032, 17.25], [5.824, 8.866, 17.187], [5.863, 3.054, 17.233], [3.016, 8.85, 17.186], [2.985, 0.002, 17.318], [1.52, 4.548, 18.604], [4.426, 4.562, 18.692], [4.417, 7.455, 18.827], [4.41, 10.399, 18.835], [1.521, 1.526, 18.846], [7.32, 7.462, 18.728], [7.323, 10.431, 18.845], [4.432, 1.547, 18.821], [5.87, 3.069, 20.277], [2.978, 3.069, 20.275], [2.967, 5.977, 20.299], [2.961, 8.9, 20.344], [0.073, 0.042, 20.321], [5.872, 5.98, 20.299], [5.867, 8.902, 20.34], [2.976, 0.038, 20.321], [1.518, 4.506, 21.779], [4.422, 4.496, 21.899], [4.413, 7.422, 21.973], [4.406, 10.453, 21.841], [1.52, 1.587, 21.83], [7.32, 7.406, 21.898], [7.316, 10.424, 21.827], [4.42, 1.548, 21.835]]}}], "notes_on_the_results": {"notes": ["at electron barriers under 0.31 eV the Fermi level is inside r²SCAN's own conduction band, whose electrons may hold the barrier up", "the search could add or remove atoms at the chemical potentials given, as if from a reservoir, and the interface energy includes what that gained; had the two crystals been their only source, with pure elements left over, the same cells would give 2.11 J/m², or less if those elements reacted in turn", "the valence edge is the highest level on the k-mesh, without spin–orbit coupling, so the gap and the hole barrier may be a little over this method's converged values"]}, "run_times": ["structure search with the learned potential PET-MAD, 2 runs (229 to 242 atoms): 728 to 959 s each on 16 vCPUs (AMD EPYC, Intel Xeon).", "r²SCAN relaxation (229 atoms): 1,025 s on 16 vCPUs (Intel Xeon).", "r²SCAN single point (229 atoms): 452 s on 60 vCPUs (Intel Xeon)."]}